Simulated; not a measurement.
{"film": "amorphous Al₃O₃N", "guest": "Cd", "method": "Plane-wave PAW DFT in our DFT code, at Γ, in fixed periodic cells with one added atom of the guest. Many starts were proposed by a learned potential, and r²SCAN found every structure here, with a cutoff of 330 eV, coarse grids and a held total spin. Energies are single points at those structures, with a free spin and the program's search for lower electronic states, in r²SCAN, r²SCAN+rVV10 and PBEsol at 570 eV, and in HSE06 and DD-PBE0 at 510 eV. (The cutoffs are smooth, and the program's warnings quote their upper ends, 10% higher.) Another method may prefer another site, spin or path than r²SCAN's. DD-PBE0 is PBE0 with 1/ε∞ of exact exchange, here 0.31. A full shell with a wide gap was tested for a magnetic state only in r²SCAN. There is no spin–orbit coupling, and no thermal or zero-point term. A cell's highest filled and lowest empty Kohn–Sham levels are given where they lie at the guest, shifted for its images, which can put them outside the gap.", "cells": "The film is modelled by 6 periodic cells, with no surface, which were chosen from 12 for a low energy and a wide gap. First the learned potential PET-MAD-S 1.6 quenched them from the melt at a median rate of about 60 K/ps, with springs to keep hot anions from pairing. r²SCAN, in an earlier build of our DFT code, then aged each by keeping whichever of over 100 local disturbances lowered it, and r²SCAN+rVV10 relaxed it to zero stress. This record uses 2 of them.", "check_against_measurements": "We found no measured energy of solution or charge level to check these against. Ten ions' bonds in silica, two silicate glasses and As₂Se₃ were a mean of 3.7% from those in X-ray absorption, and mostly too long, which missed our mark of 3%. The measured ions have compensating charges nearby, which these lack, and six are in a glass of another composition.", "known_errors": "Cells scatter by a median 0.14 eV, and in 10 trials another seed's first search moved the stablest energy by a mean of 0.15 eV (each about 6% of a typical one), and at worst by 0.65 eV. In cells four times as large, 9 energies at charge +1 moved by a mean of 0.02 eV (about 1%), 16 at +2 by 0.10 eV (2%), and 10 at higher charges by 0.25 eV (5%), and at worst by 0.53 eV. About a tenth of charged sites have a potential that is centred away from the guest, and can be further off. VASP's r²SCAN, at the same structures, differed from 21 energies of solution by a mean of 0.04 eV (1.5%). A search twice as hard found a site over 0.1 eV lower for 16 of 81 charges, and ended that much higher for 3. Real films have rarer and deeper sites, and other defects, than a few small cells do, and their density may differ.", "film_alone": {"atoms_in_a_cell": {"Al": 48, "N": 16, "O": 48}, "density_g_per_cm3": 3.19, "r²SCAN_permittivity_at_Γ_as_a_median_of_three_cells": {"static": 8.93, "optical": 3.19}, "gap_at_Γ_eV": {"r²SCAN": 3.8, "r²SCAN+rVV10": 3.74, "PBEsol": 3.14, "HSE06": 4.7, "DD-PBE0": 5.99}}, "definitions": "An energy of solution is that of moving one atom from its own crystal (hcp Cd, relaxed in each semilocal method on a dense mesh), or from the vacuum, to the lowest site found in a cell. Any electrons go to or from the middle of that method's gap. A real contact sets another Fermi level, and each eV higher adds the charge × 1 eV, so a negative energy needn't mean that the metal dissolves. A charge is the whole cell's, and needn't be the guest's oxidation state. Its images are corrected by Kumagai and Oba's scheme. Charges from 0 to +2 were tried. A learned potential relaxed over 100 starts in a cell, in its voids and its bonds, and at each charge r²SCAN relaxed the lowest few and some others. In cell 1 r²SCAN also started from low sites found there for Ga. The guest replaces no atom, so a slow reaction with the film could end lower. A charge has values only if r²SCAN leaves no loose electron, hole or spin in the film in at least half of the cells, though the film's own bonds may take up or give a pair of electrons. A level under 0 or over the gap lies in a band. Two of the film's atoms count as bonded up to 0.33 Å over their covalent radii's sum, unless both are Si, Ge, B or P and they share two or more N, O or C neighbours. A bond is listed as broken or made only if their distance also changes by over 0.5 Å, and a metal's contacts with metals, Si or Ge aren't listed.", "stablest_charge_at_mid-gap": {"r²SCAN": "+2", "r²SCAN+rVV10": "+2", "PBEsol": "+2", "HSE06": "+2", "DD-PBE0": "+2"}, "its_mean_energy_of_solution_eV": {"from_its_crystal": {"r²SCAN": 1.84, "r²SCAN+rVV10": 1.6, "PBEsol": 1.53}, "from_the_free_atom": {"r²SCAN": 0.77, "r²SCAN+rVV10": 0.27, "PBEsol": 0.34, "HSE06": 0.7, "DD-PBE0": 0.44}}, "mean_charge_levels_over_the_valence_edge_eV": {"r²SCAN": {"+2/0": 2.12}, "r²SCAN+rVV10": {"+2/0": 2.11}, "PBEsol": {"+2/0": 1.8}, "HSE06": {"+2/0": 2.81}, "DD-PBE0": {"+2/0": 3.55}}, "methods_agree_on": {"the_stablest_charge": true, "the_sign_from_its_crystal": true, "the_sign_from_the_free_atom": true}, "by_charge": {"0": {"mean_from_its_crystal_eV": {"r²SCAN": 2.27, "r²SCAN+rVV10": 2.08, "PBEsol": 1.99}, "mean_from_the_free_atom_eV": {"r²SCAN": 1.2, "r²SCAN+rVV10": 0.75, "PBEsol": 0.8, "HSE06": 1.63, "DD-PBE0": 1.56}, "r²SCAN_lowest_sites": {"cell 1": {"from_its_crystal_eV": 2.05, "film's_bonds_changed": {"broken": {"Al–N": 2}, "made": {"Al–O": 2}}, "neighbours_Å": "N 2.17, O 2.49, O 2.51, Al 2.57", "guest's_Bader_charge_e": 0.15, "cell's_moment_μB": 0, "highest_filled_level": {"over_the_film's_valence_edge_eV": 1.3, "share_on_the_guest": 0.29}, "atoms_within_3.6_Å_of_the_guest_xyz": "N -0.35 1.97 0.83; O -1.51 -1.02 1.70; O -1.95 -0.31 -1.55; Al 2.09 -0.43 -1.43; Al -0.61 -0.53 -2.68; O 0.78 -1.99 1.92; O 1.23 0.58 2.59; O 2.30 1.55 -1.01; O 1.00 0.22 -2.78; Al -0.80 -2.61 1.29; Al -0.13 -0.65 2.96; Al 1.05 2.22 1.93; O -0.64 -3.25 -0.38; Al -0.24 3.36 -0.31; Al -1.64 2.11 2.13; Al 1.54 1.96 -2.60"}, "cell 2": {"from_its_crystal_eV": 2.48, "film's_bonds_changed": {"broken": {"Al–O": 4, "Al–N": 1}, "made": {"Al–O": 5}}, "neighbours_Å": "O 2.43, N 2.46, Al 2.57, O 2.63, N 2.65", "guest's_Bader_charge_e": 0.08, "cell's_moment_μB": 0, "highest_filled_level": {"over_the_film's_valence_edge_eV": 1.71, "share_on_the_guest": 0.29}, "atoms_within_3.6_Å_of_the_guest_xyz": "O -2.30 -0.39 0.67; N 0.94 -1.62 -1.60; Al 1.17 -1.00 2.06; O 1.18 2.35 0.19; N 0.14 1.51 -2.17; Al 0.61 -0.23 -2.73; Al -1.88 -0.51 2.39; Al 2.29 1.61 1.33; Al -0.29 -2.87 -1.23; N 2.87 -0.13 1.54; O -0.28 -0.79 3.21; Al 1.68 2.45 -1.52; O -1.24 2.59 1.72; O 1.07 1.79 2.63; Al -1.40 2.49 -1.82; Al -2.97 -1.67 -0.35; O -1.92 -2.23 -1.79; Al -0.03 3.47 0.79; O 2.94 1.31 -1.55"}}}, "+1": {"mean_from_its_crystal_eV": {"r²SCAN": 2.3, "r²SCAN+rVV10": 2.09, "PBEsol": 2.02}, "mean_from_the_free_atom_eV": {"r²SCAN": 1.23, "r²SCAN+rVV10": 0.76, "PBEsol": 0.83, "HSE06": 1.39, "DD-PBE0": 1.22}, "r²SCAN_lowest_sites": {"cell 1": {"from_its_crystal_eV": 2.28, "charge_correction_in_that_eV": 0.16, "film's_bonds_changed": {"broken": {"Al–N": 2, "Al–O": 2}, "made": {"Al–O": 2}}, "neighbours_Å": "N 2.11, O 2.28, O 2.42, Al 2.83", "guest's_Bader_charge_e": 0.77, "cell's_moment_μB": 1.0, "guest's_Hirshfeld_moment_μB": 0.3, "highest_filled_level": {"over_the_film's_valence_edge_eV": 0.71, "share_on_the_guest": 0.28}, "lowest_empty_level": {"over_the_film's_valence_edge_eV": 2.08, "share_on_the_guest": 0.29}, "atoms_within_3.6_Å_of_the_guest_xyz": "N -0.16 1.93 0.85; O -1.67 -0.49 -1.46; O -1.33 -1.10 1.70; O 1.07 0.14 -2.59; Al 2.38 -0.43 -1.47; Al -0.49 -0.66 -2.74; O 0.97 -2.03 1.85; O 1.41 0.50 2.59; O 2.47 1.42 -0.96; Al 0.05 -0.72 2.96; Al -0.63 -2.70 1.31; Al 1.23 2.15 1.96; Al -1.47 2.05 2.16; O -0.44 -3.28 -0.39; Al -0.08 3.33 -0.29; O -2.89 1.17 1.51; Al 1.68 1.90 -2.56"}, "cell 2": {"from_its_crystal_eV": 2.32, "charge_correction_in_that_eV": 0.2, "film's_bonds_changed": {"broken": {"Al–O": 3, "Al–N": 1}, "made": {"Al–O": 5}}, "neighbours_Å": "O 2.26, N 2.32, O 2.50, N 2.66, Al 2.83", "guest's_Bader_charge_e": 0.66, "cell's_moment_μB": 1.0, "guest's_Hirshfeld_moment_μB": 0.31, "highest_filled_level": {"over_the_film's_valence_edge_eV": 1.51, "share_on_the_guest": 0.3}, "lowest_empty_level": {"over_the_film's_valence_edge_eV": 2.56, "share_on_the_guest": 0.28}, "atoms_within_3.6_Å_of_the_guest_xyz": "O -2.05 -0.55 0.77; N 0.94 -1.55 -1.44; O 1.13 2.23 0.12; N -0.04 1.52 -2.19; Al 0.78 -0.12 -2.65; Al 1.29 -1.06 2.28; Al 2.24 1.65 1.36; Al -0.30 -2.85 -1.20; N 2.82 -0.09 1.51; Al -1.86 -0.58 2.54; O -1.31 2.52 1.67; O 2.47 1.01 -1.97; Al 1.52 2.45 -1.64; O -0.21 -0.71 3.26; O 1.01 1.86 2.61; Al -2.94 -1.68 -0.28; O -1.93 -2.22 -1.75; Al -1.54 2.52 -1.83; Al -0.07 3.39 0.76"}}}, "+2": {"mean_from_its_crystal_eV": {"r²SCAN": 1.84, "r²SCAN+rVV10": 1.6, "PBEsol": 1.53}, "mean_from_the_free_atom_eV": {"r²SCAN": 0.77, "r²SCAN+rVV10": 0.27, "PBEsol": 0.34, "HSE06": 0.7, "DD-PBE0": 0.44}, "r²SCAN_lowest_sites": {"cell 1": {"from_its_crystal_eV": 2.29, "charge_correction_in_that_eV": 0.75, "film's_bonds_changed": {"broken": {"Al–N": 1, "Al–O": 1}, "made": {"Al–O": 2, "Al–N": 1}}, "neighbours_Å": "O 2.12, O 2.18, N 2.36, N 2.40", "guest's_Bader_charge_e": 1.22, "cell's_moment_μB": 0, "atoms_within_3.6_Å_of_the_guest_xyz": "O 0.18 -1.81 -1.09; O -0.75 -0.08 2.05; N 1.96 0.72 1.10; N -0.99 0.95 -1.97; O 0.29 2.71 -0.15; Al 2.85 0.29 -0.54; O -2.03 1.97 0.75; Al 0.57 2.13 -1.97; Al 0.74 0.86 2.78; Al -2.35 1.80 -0.99; Al 1.96 2.46 0.27; Al -2.34 0.77 2.00; Al -1.02 -1.95 2.31; Al -1.30 -2.79 -0.96; Al -0.88 -0.84 -3.00; N -2.03 -2.44 0.74; N 2.34 1.79 -1.44; O 0.74 -2.31 2.24; O 2.82 -1.14 -1.53; Al 1.56 -2.16 -2.16; Al -0.78 3.22 1.16"}, "cell 2": {"from_its_crystal_eV": 1.4, "charge_correction_in_that_eV": 0.71, "film's_bonds_changed": {"broken": {"Al–O": 6, "Al–N": 1}, "made": {"Al–O": 5}}, "neighbours_Å": "O 2.17, N 2.18, O 2.35, O 2.41, O 2.42", "guest's_Bader_charge_e": 1.26, "cell's_moment_μB": 0, "atoms_within_3.6_Å_of_the_guest_xyz": "O -1.90 1.05 -0.06; N 0.60 -2.09 0.11; O 1.62 0.01 1.71; O -0.01 2.39 0.27; O 1.43 1.11 -1.60; O -1.70 -0.77 -2.01; Al 0.25 2.33 -1.51; Al 1.38 -1.71 1.75; O -0.47 -1.20 2.67; Al -3.02 -0.21 -0.39; Al 1.78 -2.19 -1.30; N -2.62 -1.93 0.31; Al 1.49 1.52 2.52; Al -1.83 2.67 0.72; Al -1.85 -2.06 2.01; O 0.78 -1.89 -2.78; O -0.89 1.94 -2.77; Al -1.89 -2.49 -1.57; O 3.16 -1.03 -1.14; Al -1.19 0.25 -3.37"}}}}, "doubts": ["Some of these results are doubtful; see the notes after them."], "notes_on_the_results": {"doubts": ["At charge +2 in cell 1, the film ends 0.15 eV lower in r²SCAN once the guest is taken out again, and that gain isn't counted."]}, "run_times": ["the guest's starting places, by geometry alone, 2 runs: 6 to 7 s each on 4 vCPUs (AMD EPYC 9755).", "relaxations with a learned potential, and not DFT, 12 runs (113 atoms): 8 to 26 s each on one shared H100.", "relaxations at each charge, in r²SCAN at the searches' cutoff, in our DFT code, 2 runs (113 atoms): 42 to 47 s each on one H100.", "relaxations at each charge, in r²SCAN at the searches' cutoff, in our DFT code, 5 runs (113 atoms): 51 to 159 s each on 4 vCPUs (AMD EPYC 9755).", "relaxations of the film with the guest taken out, in r²SCAN at the searches' cutoff, in our DFT code, 4 runs (112 atoms): 117 to 561 s each on 4 vCPUs (AMD EPYC 9755).", "single points in r²SCAN, with the search for lower states, in our DFT code, 4 runs (112 atoms): 91 to 123 s each on 8 vCPUs (AMD EPYC 9755).", "single points in r²SCAN, then r²SCAN+rVV10, then PBEsol, with the search for lower states, in our DFT code, 8 runs (112 to 113 atoms): 37 to 506 s each on 8 vCPUs (AMD EPYC, AMD EPYC 9755).", "single points in HSE06, then DD-PBE0, with the search for lower states, in our DFT code, 2 runs (112 atoms): 12 to 13 s each on one H200.", "single points in HSE06, then DD-PBE0, with the search for lower states, in our DFT code, 6 runs (113 atoms): 17 to 45 s each on one H100.", "the free atom in r²SCAN, in our DFT code (1 atoms): 21 s on 8 vCPUs (AMD EPYC).", "the free atom in r²SCAN+rVV10, in our DFT code (1 atoms): 33 s on 8 vCPUs (AMD EPYC).", "the free atom in PBEsol, in our DFT code (1 atoms): 8 s on 8 vCPUs (AMD EPYC).", "the free atom in HSE06, in our DFT code (1 atoms): 29 s on 8 vCPUs (AMD EPYC).", "the free atom in DD-PBE0, in our DFT code (1 atoms): 46 s on 8 vCPUs (AMD EPYC 9755).", "the guest's own crystal, relaxed in r²SCAN, in our DFT code (2 atoms): 21 s on 8 vCPUs (AMD EPYC).", "the guest's own crystal, relaxed in r²SCAN+rVV10, in our DFT code (2 atoms): 26 s on 8 vCPUs (AMD EPYC).", "the guest's own crystal, relaxed in PBEsol, in our DFT code (2 atoms): 16 s on 8 vCPUs (AMD EPYC)."]}